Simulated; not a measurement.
{"formula": "La3Rh2Au2Ge4", "space_group": "Immm", "property": "Bader charges", "method": {"name": "r²SCAN, with Bader's analysis of the density", "program": "our DFT code", "known_error": "In our tests on over 100 crystals, our DFT code's and VASP's mean charges of an element differed by 0.01 e in the median, and by about 0.3 e at most, in perchlorates, where our DFT code's match a calculation with all the electrons."}, "notes": ["Sites are numbered by element in the order of the structure's list, and are given only where an element's atoms differ by 0.05 e or more.", "A Bader charge is not an oxidation state: in a salt it's usually smaller, and in an alloy it also counts how the atoms share the space.", "Our own script averages the atoms' charges, and gives any maximum of the density on a bond between two like atoms of a non-metal or metalloid to those atoms.", "Electrons between the atoms, as in an electride, count as an atom's unless the density has a maximum there.", "The values leave out spin–orbit coupling."], "values": {"mean_charges_e": {"La": 1.61, "Rh": -0.67, "Au": -1.14, "Ge": -0.3}, "charges_of_unlike_sites_e": {"La1": 1.57, "La2": 1.62, "Ge1": -0.58, "Ge2": -0.03}, "mean_basin_volumes_Å3": {"La": 21.8, "Rh": 19.3, "Au": 26.7, "Ge": 19.6}}, "structure": {"cell": {"a": 4.218, "b": 4.329, "c": 25.827}, "sites": [["La", "2a", 0, 0, 0], ["La", "4j", 0.5, 0, 0.3497], ["Rh", "4i", 0, 0, 0.2499], ["Au", "4j", 0.5, 0, 0.0993], ["Ge", "4i", 0, 0, 0.4512], ["Ge", "4j", 0.5, 0, 0.2001]], "relaxed_in": "r²SCAN", "starting_structure": "a calculated one from the Open Quantum Materials Database"}, "ground_state": {"method": "r²SCAN", "program": "our DFT code", "energy_above_hull_meV_per_atom": 16, "magnetic_order": "none"}, "run_times": {"this_property": ["Our DFT code, r²SCAN single point with Bader charges (11 atoms, 400 k-points): 60 s on 4 vCPUs (AMD EPYC)."]}}